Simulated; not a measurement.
{"material": "amorphous SiO₂/largely crystalline HfO₂ with an oxide layer of 75% Pb and 25% Sr", "family": "dipole layers between amorphous silica and largely crystalline hafnia", "design": {"dopant": "Pb", "codopant": "Sr", "share": 25}, "added_cations_1e14_per_cm2": {"Pb": 5.44, "Sr": 1.81}, "method": "Learned potentials made this structure. NEP89 quenched the two films, and PET-MAD relaxed them, and then, with every mass set to 25 u, melted the middle of the stack at 5000 K, held it at 3200 K for 4.5 ps, cooled it to 1400 K in 9 ps and then to 100 K, and relaxed it. r²SCAN at 500 eV (PAW, Γ point, dipole correction) then relaxed it for up to 12 steps, towards 0.12 eV/Å. Atoms tagged 0 stayed where the potentials put them, and those tagged 2 moved as one body. The undoped stacks' and crystalline oxides' values were calculated beforehand in the DFT code, with the same PAW files. A threshold shift is the vacuum step of a blank, which is the same stack with a layer of HfO₂, less this stack's.", "check_against_measurements": "This method missed its check: for six elements, differences between mean shifts were 0.32 V off, where 0.25 was allowed and predicting no change gives 0.44. That supports a large change's direction, and not its size. The other quantities are unchecked. No measured shift was compared for Pb. Measured with Sr alone, in other stacks: the most negative of five caps of unknown dose (Kirsch et al., Applied Physics Letters, 2008), whose shifts were 0.25 to 0.6 V in size (Sivasubramani et al., VLSI Symposium 2007).", "limits": "There is no silicon channel, gate metal or fixed charge, and the layer was put at the interface by hand. The potentials have no explicit long-range electrostatics. PET-MAD's energies favour large dipoles more than r²SCAN's do, so it probably exaggerates differences between layers. The slab's free faces can set its gap. The melt's height is fixed by an assumed volume for each oxide, which the added thickness mostly repeats.", "note": "This is one small glass. Its step scatters from glass to glass by 0.6 to 1.2 V, depending on the layer, so only the mean of many is a prediction. A state's shares are as the DFT code divides it among the atoms, and another division would give other shares.", "zero_of_the_shifts": "The blank only adds HfO₂ to HfO₂, which should shift nothing, yet its vacuum step lies 0.26 ± 0.05 V from that of the stack with no layer, for an unknown cause. So the zero of these shifts is unsure by about that much, and those from the blank were mostly more negative than the measured ones.", "threshold_shift_of_all_cells_V": {"mean": -1.01, "standard_error": 0.082, "cells": 128, "mean_from_the_stack_with_no_layer": -0.745}, "r2SCAN": {"vacuum_step_hafnia_less_silica_eV": -1.521, "slab_gap_eV": 3.176, "highest_filled_state_shares": {"O": 0.73, "Si": 0.02, "Hf": 0.01, "Pb": 0.23, "Sr": 0.0}, "lowest_empty_state_shares": {"O": 0.38, "Si": 0.01, "Hf": 0.05, "Pb": 0.54, "Sr": 0.02}, "threshold_shift_V": -0.068, "largest_force_left_eV_per_angstrom": 0.443, "dopants": {"Pb": {"effective_coordination_number": 3.37, "oxygen_bond_angstrom": 2.35, "share_of_its_oxygens_on_Si": 0.54, "share_of_its_oxygens_on_Hf": 0.54}, "Sr": {"effective_coordination_number": 5.38, "oxygen_bond_angstrom": 2.536, "share_of_its_oxygens_on_Si": 0.44, "share_of_its_oxygens_on_Hf": 0.67}}, "Si_O_Si_bridges": 43, "oxygens_on_one_Si": 10, "O_O_bonds": 0}, "structure_from_the_learned_potentials": {"cell_angstrom": [10.5, 10.5, 29.0], "elements": "O Si O O Si O O O O O O O Si Si O O Si Si O O Si O O O O O O Si Si O Si Si O Si Si Si O Si O O O Si Si O O O O O Si Si O O Si Si O O O O O O Si O O O O Si O O O O Si O O O O Hf O O Hf O O O O O O O Hf O O O O O O Hf O O O O Hf O O O Hf Hf O O Hf Hf O O O O O O O O Hf O Hf O Hf Hf O Hf O Hf O Hf O Hf Hf O Hf O O Hf O Hf Hf O O Hf O Hf Pb Pb O O Sr O Pb Sr O Pb O O Pb O O Pb", "tags": "1110101000100111000001001001111110110001010111110001001000010100101100101222221122111122212121221122121111222111111212221222212121112121222112111111111111111111", "positions_angstrom": [[4.161, 3.398, 10.249], [1.452, 8.044, 11.336], [8.079, 2.486, 11.31], [10.174, 3.996, 5.034], [0.583, 4.013, 15.357], [6.128, 1.006, 5.511], [9.245, 9.701, 12.021], [4.032, 7.667, 8.135], [0.287, 7.834, 7.349], [8.171, 8.088, 7.699], [1.466, 3.744, 16.739], [9.475, 1.37, 5.425], [5.433, 10.312, 6.406], [3.43, 4.591, 9.359], [9.805, 8.94, 9.671], [7.025, 0.557, 12.849], [9.619, 8.668, 8.099], [2.504, 10.096, 6.667], [2.319, 4.42, 5.412], [2.261, 8.677, 5.865], [0.765, 8.012, 5.805], [6.884, 6.848, 9.782], [1.303, 0.606, 6.294], [10.314, 9.224, 5.194], [5.978, 4.936, 11.514], [5.412, 8.695, 6.088], [7.575, 3.194, 5.335], [9.721, 8.518, 13.083], [4.153, 8.54, 11.936], [6.04, 1.246, 10.227], [5.659, 6.29, 10.683], [6.705, 1.605, 11.728], [9.798, 3.681, 9.617], [4.936, 7.294, 6.831], [4.805, 3.807, 11.703], [9.061, 2.241, 10.034], [6.409, 2.52, 7.638], [6.594, 1.3, 8.699], [6.242, 6.45, 7.278], [10.241, 1.165, 10.458], [8.523, 5.543, 8.257], [10.223, 10.072, 10.788], [10.264, 0.127, 6.078], [8.205, 1.401, 8.954], [1.943, 4.74, 9.917], [4.365, 9.458, 13.173], [4.374, 5.879, 9.777], [5.327, 7.401, 11.816], [9.132, 2.937, 5.742], [0.816, 5.0, 5.666], [6.099, 10.469, 7.889], [1.89, 7.674, 9.798], [6.217, 2.586, 6.013], [9.75, 4.507, 8.131], [0.24, 9.384, 14.043], [9.269, 3.171, 7.346], [0.504, 5.069, 7.264], [4.152, 6.164, 5.954], [0.719, 6.55, 5.101], [3.961, 9.104, 10.406], [3.755, 4.588, 6.185], [8.518, 7.894, 13.903], [2.544, 9.824, 8.259], [3.454, 4.271, 7.748], [0.145, 7.459, 12.125], [7.463, 6.754, 8.271], [3.551, 4.332, 12.633], [5.558, 2.584, 12.404], [3.888, 0.28, 6.265], [4.923, 3.544, 5.686], [3.108, 8.56, 9.131], [9.679, 10.195, 7.541], [4.186, 6.026, 18.244], [2.818, 2.438, 21.946], [0.092, 2.43, 22.141], [4.222, 7.68, 22.437], [2.85, 0.681, 23.897], [8.102, 0.682, 23.898], [10.448, 4.01, 18.235], [9.577, 5.943, 18.432], [0.086, 5.926, 22.146], [8.096, 4.181, 23.912], [4.068, 4.178, 20.248], [9.707, 4.433, 16.151], [6.588, 0.738, 20.048], [4.025, 9.303, 18.206], [9.469, 4.177, 22.437], [2.846, 4.178, 23.907], [0.411, 0.675, 23.956], [0.986, 2.102, 19.009], [2.809, 5.924, 21.949], [0.217, 7.724, 16.703], [8.059, 5.924, 21.951], [7.974, 5.87, 19.774], [8.069, 2.44, 21.951], [0.093, 9.425, 22.138], [6.506, 9.581, 18.196], [6.795, 7.602, 19.725], [1.56, 2.429, 23.529], [8.099, 7.678, 23.902], [6.73, 4.202, 20.016], [5.657, 7.684, 23.966], [5.586, 7.696, 18.009], [10.241, 0.656, 18.351], [5.101, 3.937, 16.314], [9.286, 4.08, 20.208], [4.222, 4.181, 22.436], [6.811, 2.432, 23.534], [5.338, 9.429, 22.145], [9.172, 0.702, 20.254], [9.089, 9.411, 18.322], [1.614, 4.493, 19.418], [9.227, 7.706, 20.337], [9.095, 2.422, 18.132], [1.12, 9.76, 18.918], [0.407, 7.678, 23.961], [5.387, 4.285, 18.38], [5.662, 0.681, 23.959], [9.474, 7.676, 22.434], [5.655, 4.181, 23.965], [7.741, 9.463, 19.835], [4.228, 0.683, 22.433], [2.847, 7.678, 23.904], [6.806, 5.93, 23.537], [5.343, 2.433, 22.144], [7.828, 2.447, 19.821], [5.335, 5.932, 22.15], [2.845, 9.256, 19.804], [2.816, 9.428, 21.948], [2.956, 5.955, 19.838], [10.448, 7.884, 18.638], [3.861, 2.451, 18.224], [1.559, 9.425, 23.529], [1.654, 7.436, 19.578], [8.068, 9.428, 21.949], [2.682, 2.623, 19.813], [0.405, 4.176, 23.963], [9.479, 0.677, 22.431], [6.809, 9.43, 23.531], [3.693, 0.682, 20.156], [0.263, 0.448, 16.445], [1.555, 5.925, 23.533], [4.053, 7.685, 20.374], [5.243, 0.633, 18.407], [3.318, 5.961, 14.186], [9.646, 0.952, 14.54], [6.47, 2.449, 18.193], [5.312, 0.87, 16.354], [8.498, 6.604, 15.99], [1.235, 9.672, 11.249], [1.58, 9.176, 15.789], [6.327, 9.399, 14.397], [6.194, 7.686, 16.215], [1.298, 3.869, 11.824], [1.289, 5.14, 14.39], [0.489, 2.7, 14.399], [6.773, 2.509, 15.91], [6.815, 5.716, 18.006], [2.749, 7.626, 12.25], [3.403, 2.404, 15.959]]}, "structure_after_r2SCAN": {"cell_angstrom": [10.5, 10.5, 29.0], "elements": "O Si O O Si O O O O O O O Si Si O O Si Si O O Si O O O O O O Si Si O Si Si O Si Si Si O Si O O O Si Si O O O O O Si Si O O Si Si O O O O O O Si O O O O Si O O O O Si O O O O Hf O O Hf O O O O O O O Hf O O O O O O Hf O O O O Hf O O O Hf Hf O O Hf Hf O O O O O O O O Hf O Hf O Hf Hf O Hf O Hf O Hf O Hf Hf O Hf O O Hf O Hf Hf O O Hf O Hf Pb Pb O O Sr O Pb Sr O Pb O O Pb O O Pb", "tags": "1110101000100111000001001001111110110001010111110001001000010100101100101222221122111122212121221122121111222111111212221222212121112121222112111111111111111111", "positions_angstrom": [[4.336, 3.405, 10.178], [1.496, 8.042, 11.251], [8.109, 2.482, 11.306], [10.174, 3.996, 5.034], [1.09, 3.731, 15.029], [6.128, 1.006, 5.511], [9.21, 9.591, 11.97], [4.032, 7.667, 8.135], [0.287, 7.834, 7.349], [8.171, 8.088, 7.699], [1.912, 3.254, 16.376], [9.475, 1.37, 5.425], [5.433, 10.312, 6.406], [3.509, 4.578, 9.357], [9.8, 8.911, 9.66], [7.073, 0.603, 12.903], [9.619, 8.668, 8.099], [2.504, 10.096, 6.667], [2.319, 4.42, 5.412], [2.261, 8.677, 5.865], [0.765, 8.012, 5.805], [6.914, 6.886, 9.788], [1.303, 0.606, 6.294], [10.314, 9.224, 5.194], [6.07, 4.964, 11.526], [5.412, 8.695, 6.088], [7.575, 3.194, 5.335], [9.754, 8.318, 12.892], [4.138, 8.567, 11.918], [6.074, 1.193, 10.244], [5.703, 6.31, 10.699], [6.757, 1.594, 11.705], [9.816, 3.684, 9.608], [4.936, 7.294, 6.831], [4.894, 3.814, 11.657], [9.091, 2.25, 10.022], [6.409, 2.52, 7.638], [6.594, 1.3, 8.699], [6.242, 6.45, 7.278], [10.214, 1.132, 10.462], [8.523, 5.543, 8.257], [10.199, 10.045, 10.76], [10.264, 0.127, 6.078], [8.203, 1.423, 8.953], [2.048, 4.73, 9.952], [4.406, 9.52, 13.119], [4.441, 5.884, 9.775], [5.344, 7.44, 11.814], [9.132, 2.937, 5.742], [0.816, 5.0, 5.666], [6.099, 10.469, 7.889], [1.921, 7.665, 9.732], [6.217, 2.586, 6.013], [9.75, 4.507, 8.131], [0.314, 9.123, 13.834], [9.269, 3.171, 7.346], [0.504, 5.069, 7.264], [4.152, 6.164, 5.954], [0.719, 6.55, 5.101], [3.982, 9.121, 10.38], [3.755, 4.588, 6.185], [8.596, 7.577, 13.654], [2.544, 9.824, 8.259], [3.454, 4.271, 7.748], [0.176, 7.32, 11.894], [7.463, 6.754, 8.271], [3.687, 4.314, 12.603], [5.654, 2.598, 12.4], [3.888, 0.28, 6.265], [4.923, 3.544, 5.686], [3.133, 8.574, 9.112], [9.679, 10.195, 7.541], [4.467, 5.48, 17.591], [3.184, 1.915, 21.325], [0.459, 1.906, 21.519], [4.589, 7.156, 21.815], [3.217, 0.158, 23.276], [8.468, 0.158, 23.276], [10.786, 3.478, 17.776], [9.91, 5.438, 17.887], [0.452, 5.403, 21.524], [8.462, 3.657, 23.29], [4.455, 3.649, 19.597], [10.118, 3.915, 15.709], [6.948, 0.22, 19.417], [4.331, 8.805, 17.567], [9.836, 3.653, 21.815], [3.213, 3.655, 23.285], [0.778, 0.152, 23.334], [1.298, 1.588, 18.57], [3.176, 5.401, 21.328], [0.467, 7.239, 16.122], [8.426, 5.401, 21.329], [8.294, 5.357, 19.172], [8.435, 1.917, 21.329], [0.459, 8.901, 21.516], [6.835, 9.039, 17.576], [7.144, 7.081, 19.13], [1.926, 1.906, 22.907], [8.465, 7.154, 23.28], [7.081, 3.683, 19.413], [6.024, 7.161, 23.345], [5.826, 7.193, 17.492], [10.627, 0.152, 17.792], [5.191, 3.475, 15.646], [9.63, 3.552, 19.618], [4.589, 3.657, 21.814], [7.177, 1.909, 22.912], [5.705, 8.906, 21.523], [9.52, 0.171, 19.66], [9.438, 8.94, 17.681], [1.95, 3.959, 18.959], [9.571, 7.225, 19.724], [9.446, 1.88, 17.546], [1.449, 9.236, 18.395], [0.774, 7.154, 23.34], [5.726, 3.73, 17.756], [6.028, 0.157, 23.337], [9.84, 7.152, 21.812], [6.022, 3.657, 23.344], [8.103, 8.95, 19.207], [4.594, 0.159, 21.811], [3.213, 7.154, 23.282], [7.172, 5.406, 22.915], [5.71, 1.91, 21.522], [8.153, 1.922, 19.193], [5.702, 5.409, 21.528], [3.203, 8.741, 19.192], [3.183, 8.905, 21.326], [3.294, 5.422, 19.224], [10.792, 7.386, 18.043], [4.168, 1.848, 17.597], [1.925, 8.902, 22.907], [2.039, 6.908, 18.891], [8.435, 8.904, 21.328], [3.054, 2.09, 19.214], [0.771, 3.653, 23.341], [9.846, 0.154, 21.81], [7.175, 8.906, 22.909], [4.084, 0.148, 19.565], [0.956, 0.142, 15.965], [1.921, 5.401, 22.911], [4.431, 7.16, 19.728], [5.615, 0.156, 17.776], [4.057, 5.355, 14.651], [10.161, 0.849, 14.273], [6.777, 1.956, 17.571], [5.673, 0.372, 15.73], [8.74, 6.034, 15.513], [1.212, 9.658, 11.211], [1.96, 8.572, 15.175], [6.483, 9.024, 14.103], [6.254, 7.077, 15.648], [1.341, 4.382, 11.967], [1.765, 5.032, 14.376], [1.122, 2.528, 13.92], [6.938, 2.034, 14.957], [7.121, 5.182, 17.402], [2.744, 7.702, 12.22], [3.573, 1.7, 15.334]]}, "run_times": ["melt and quench of 2 cells with the learned potential PET-MAD, 64 runs (160 atoms): 2,044 to 4,398 s each on 4 vCPUs (AMD EPYC, Intel Xeon).", "r²SCAN relaxation, 128 runs (160 atoms): 132 to 1,260 s each on 16 vCPUs (AMD EPYC, Intel Xeon).", "HSE06 single point, 4 runs (160 atoms): 402 to 963 s each on 16 vCPUs (AMD EPYC, Intel Xeon)."]}